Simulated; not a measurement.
{"formula": "BaP2O6", "space_group": "P2_12_12_1", "property": "vacancy", "of": {"defect": "Ba vacancy", "charge": 0}, "method": {"name": "r²SCAN supercell, relaxed in a fixed cell", "program": "dft", "known_error": "In 25 pure metals the vacancy's energy was 0.3 eV from the measured one on average and up to 1.1 eV off, and five vacancies other than O's in compounds with a gap were 0.2 to 1.1 eV too low; no alloy or metallic compound was checked, and of magnetic compounds only two oxides, whose O vacancies were 0.3 and 0.9 eV too high."}, "notes": ["It is in a supercell of 108 atoms that repeats every 9.5 Å.", "In the compound the chemical potential of Ba is at most its element's, and wherever it is lower, the vacancy costs less by as much.", "Only the neutral defect was calculated, though in a crystal with a gap a charged one may cost less.", "The remaining notes are on the crystal's structure and ground state.", "The gap in r²SCAN is typically 20 to 30% too narrow, by our tests."], "caution": "Some of these results are doubtful; see the notes after them.", "structure": {"cell": {"a": 4.511, "b": 8.35, "c": 13.434}, "sites": [["Ba", "4a", 0.0107, 0.0554, 0.124], ["P", "4a", 0.0368, 0.3234, 0.6536], ["P", "4a", 0.0412, 0.9711, 0.3952], ["O", "4a", -0.0003, 0.868, 0.7402], ["O", "4a", 0.0249, 0.882, 0.2994], ["O", "4a", 0.0309, 0.66, 0.8829], ["O", "4a", 0.0384, 0.3814, 0.0127], ["O", "4a", 0.1319, 0.6391, 0.1155], ["O", "4a", 0.1342, 0.9558, 0.9154]], "relaxed_in": "r²SCAN", "starting_structure": "a measured one from the Crystallography Open Database"}, "values": {"formation_energy_with_its_atom_put_in_its_element_eV": 12.84, "the_same_with_no_atom_moved_eV": 13.38, "element_as": "bcc Ba (space group Im-3m)", "change_of_net_moment_muB": 2.0}, "ground_state": {"method": "r²SCAN", "program": "dft", "energy_above_hull_meV_per_atom": 0, "magnetic_order": "none"}, "notes_on_the_results": {"notes": ["Relaxing moves the nearest atoms: 10 O by between 0.01 Å inwards and 0.26 Å outwards.", "The crystal's gap in r²SCAN is 6.24 eV, and the vacancy leaves 2.0 empty states about 0.1 eV above the valence band.", "Many real oxides, nitrides and halides trap a hole on one or two anions beside a cation's vacancy, and a functional without exact exchange tends to spread it. So such a vacancy's empty levels may lie much deeper in the gap, and nothing here shows that it is a shallow acceptor.", "A learned potential (PET-OMat) gave DFT its first guess, and found no other low minimum by pushing the atoms around this vacancy. Four further starting structures for DFT had a new bond between two of the vacancy's anions. Those gave no clearly lower form."]}, "run_times": {"this_property": ["The learned potential PET-OMat, relaxations of a supercell with a vacancy (107 atoms, 1 defect position): 3.1 min on 16 vCPUs (AMD EPYC).", "r²SCAN relaxation in a fixed cell, 11 runs (6 k-points): from 41 s (107 atoms, 10 steps) to 3.1 min (107 atoms, spin-polarised, 10 steps) on 16 vCPUs (AMD EPYC), summing to 20 min.", "r²SCAN single point, 22 runs (107 atoms, spin-polarised): from 37 s (6 k-points) to 1.8 min (12 k-points) on 16 vCPUs (AMD EPYC), summing to 25 min.", "r²SCAN single point, 2 runs (36 atoms): 34 s (18 k-points) and 63 s (36 k-points) on 4 vCPUs (AMD EPYC).", "Together these used 13 vCPU-hours.", "Its runs, timed or not, include those on the perfect crystal, but not any shared ones behind its element's energy."]}}